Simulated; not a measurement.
{"formula": "CdAsP", "space_group": "I2_12_12_1", "property": "phonon spectrum", "method": {"name": "harmonic phonons by finite displacements in r²SCAN", "program": "The DFT code for the forces and phonopy 4.13 for the dynamical matrices, with our own scripts for the force constants, their interpolation and the sums", "known_error": "In our tests of r²SCAN on insulators without moments, the highest optical frequency at Γ, without any longitudinal shift, was typically 1.3% from the measured one (91 crystals) and the entropy at 298 K 1.2% (62), with nine in ten within about 6 and 4%, but one soft polar mode was 30% too low. Those tests had phonopy's usual interpolation, and not this one, which hasn't been tested against measurement. It's least sure for the softest sound waves, which it can make too stiff or too soft, and so for the displacements, above all in layers, chains or molecules."}, "notes": ["The force constants are from frozen waves at 5 distinct wavevectors, on a superlattice that is at least 9 Å across.", "The LO–TO splitting is from Born charges and ε∞ found by perturbation theory with r²SCAN.", "On a superlattice under 10 Å across the displacements may be off by 5% or more, since it has few of the long waves on which they rest.", "The sums over the modes are given whether or not the crystal survives to each temperature, and leave out anharmonicity and thermal expansion.", "An instability between the calculated wavevectors could be missed, as could a weak one to a uniform strain.", "The Debye temperature is that of a Debye spectrum with the same mean frequency, and can lie far from the usual one, which rests on the sound waves.", "Wavevectors q are in the reciprocal axes of the conventional cell."], "structure": {"cell": {"a": 4.594, "b": 7.627, "c": 8.175}, "sites": [["Cd", "4a", 0.1351, 0, 0.25], ["As", "4b", 0.25, 0.5579, 0], ["P", "4c", 0, 0.25, 0.6711]], "relaxed_in": "r²SCAN", "starting_structure": "a calculated one from the Materials Project"}, "values": {"has_imaginary_modes": false, "highest_frequency_cm-1": 378, "optical_frequencies_at_gamma_cm-1": [58, 59, 101, 112, 123, 137, 172, 187, 198, 278, 317, 321, 327, 362, 365], "frequencies_at_zone_boundary_cm-1": {"q = (0, 0, 1)": [30, 61, 80, 85, 90, 93, 105, 124, 138, 145, 179, 208, 273, 319, 322, 324, 345, 378], "q = (0, 1/2, 1/2)": [40, 45, 55, 66, 85, 104, 105, 123, 142, 170, 179, 202, 276, 317, 324, 325, 356, 371], "q = (1/2, 1/2, 0)": [44, 54, 72, 76, 86, 95, 105, 126, 139, 164, 194, 198, 294, 295, 326, 328, 367, 367], "q = (1/2, 0, 1/2)": [49, 49, 74, 77, 86, 94, 107, 117, 152, 158, 194, 196, 292, 297, 326, 326, 359, 374]}, "dispersion_cm-1": {"(ζ, 0, 0)": {"ζ = 0": [0, 0, 0, 58, 59, 109, 112, 123, 137, 172, 196, 198, 287, 317, 321, 327, 362, 365], "ζ = 1/4*": [40, 49, 62, 73, 73, 96, 102, 104, 142, 169, 196, 199, 287, 311, 325, 326, 362, 368], "ζ = 1/2*": [46, 55, 64, 82, 87, 88, 107, 126, 144, 159, 195, 197, 293, 297, 326, 327, 359, 374], "ζ = 3/4*": [40, 57, 64, 80, 88, 95, 115, 126, 143, 164, 180, 201, 279, 308, 324, 326, 350, 377], "ζ = 1": [30, 61, 80, 85, 90, 93, 105, 124, 138, 145, 179, 208, 273, 319, 322, 324, 345, 378]}, "(0, ζ, 0)": {"ζ = 0": [0, 0, 0, 58, 62, 101, 112, 134, 137, 172, 187, 198, 278, 321, 322, 327, 365, 365], "ζ = 1/4*": [26, 29, 35, 60, 64, 100, 108, 136, 137, 173, 182, 200, 277, 320, 322, 327, 362, 367], "ζ = 1/2*": [38, 53, 56, 69, 77, 97, 100, 133, 140, 170, 175, 203, 275, 319, 323, 326, 355, 372], "ζ = 3/4*": [34, 60, 72, 80, 93, 95, 96, 127, 140, 154, 177, 207, 274, 318, 324, 324, 348, 376], "ζ = 1": [30, 61, 80, 85, 90, 93, 105, 124, 138, 145, 179, 208, 273, 319, 322, 324, 345, 378]}, "(0, 0, ζ)": {"ζ = 0": [0, 0, 0, 59, 64, 101, 112, 123, 149, 172, 187, 206, 278, 317, 322, 327, 362, 365], "ζ = 1/4*": [25, 29, 37, 60, 66, 100, 108, 122, 151, 173, 183, 206, 277, 317, 322, 327, 357, 369], "ζ = 1/2*": [37, 54, 56, 67, 83, 97, 99, 118, 151, 171, 175, 207, 275, 317, 323, 325, 351, 374], "ζ = 3/4*": [34, 60, 74, 80, 89, 95, 109, 110, 146, 154, 177, 208, 274, 318, 323, 325, 347, 377], "ζ = 1": [30, 61, 80, 85, 90, 93, 105, 124, 138, 145, 179, 208, 273, 319, 322, 324, 345, 378]}}, "density_of_states": {"bin_width_cm-1": 20, "percent_of_modes": [0, 2, 10, 10, 11, 7, 6, 5, 7, 6, 4, 0, 0, 2, 4, 5, 11, 3, 8]}, "mean_frequency_cm-1": 184, "mean_frequency_by_element_cm-1": {"Cd": 92, "As": 169, "P": 289}, "debye_temperature_of_the_mean_frequency_K": 352, "widest_gap_cm-1": 65, "branch_groups": [{"branches": 12, "range_cm-1": [0, 208], "kinetic_energy_percent": {"Cd": 49, "As": 42}}, {"branches": 4, "range_cm-1": [273, 328], "kinetic_energy_percent": {"P": 83, "As": 14}}, {"branches": 2, "range_cm-1": [345, 378], "kinetic_energy_percent": {"P": 80, "As": 19}}], "zero_point_energy_meV_per_atom": 34.1, "vibrational_free_energy_meV_per_atom": {"50 K": 33, "100 K": 28, "200 K": 8, "298 K": -23, "600 K": -160, "1000 K": -401}, "vibrational_entropy_J_per_K_mol_atoms": {"50 K": 5.2, "100 K": 13.2, "200 K": 25.8, "298 K": 34.6, "600 K": 51.2, "1000 K": 63.8}, "isochoric_heat_capacity_J_per_K_mol_atoms": {"50 K": 8.3, "100 K": 15.0, "200 K": 20.9, "298 K": 22.9, "600 K": 24.4, "1000 K": 24.7}, "isochoric_specific_heat_at_298_K_J_per_g_K": 0.315, "mean_on_site_force_constant_N_per_m": {"Cd": 74, "As": 159, "P": 167}, "rms_displacement_along_one_axis_at_298_K_Å": {"Cd": 0.124, "As": 0.094, "P": 0.095}, "rms_displacement_along_one_axis_at_0_K_Å": {"Cd": 0.046, "As": 0.042, "P": 0.05}, "rms_displacement_by_axis_at_298_K_Å": {"Cd": {"a": 0.102, "b": 0.134, "c": 0.133}, "As": {"a": 0.091, "b": 0.095, "c": 0.096}, "P": {"a": 0.092, "b": 0.097, "c": 0.095}}}, "ground_state": {"method": "r²SCAN", "program": "dft", "energy_above_hull_meV_per_atom": 30, "magnetic_order": "none"}, "notes_on_the_results": {"notes": ["For the interpolation, each force constant, apart from the dipoles' part, which is summed by Ewald's method, is shared among its pair's periodic images, with weights that fall as the seventh power of their distance, and the shares are then adjusted to meet Born and Huang's conditions of rotational invariance and zero stress. That leaves the modes at the superlattice's own wavevectors as they were calculated.", "The optical frequencies at Γ are without the shift of the longitudinal modes, which takes none above the highest.", "The zone's boundary is listed only where a wave doubles the cell. The softest mode there has 88% of its kinetic energy on Cd. Cd moves furthest.", "The dispersion's lines are in the reciprocal axes of the conventional cell, and run from Γ up to the wave that doubles the primitive cell. A point with * is interpolated, which is least sure for the lowest branches, and can make a real mode imaginary, or an imaginary one real. At ζ = 0 the longitudinal modes have their shift for that direction. On a superlattice under 10 Å across, a low mode with * can be off by half or more, as one was in our test of HfVGe.", "The remaining notes are on the crystal's structure and ground state.", "At its size, the gap in r²SCAN is typically 20 to 40% too narrow, by our tests, and can be under half the real one."]}, "run_times": {"this_property": ["r²SCAN single point, 11 runs (6 atoms, 360 k-points): 22 to 48 s each on 4 vCPUs (AMD EPYC), summing to 6.9 min.", "r²SCAN single point, 33 runs (12 atoms, 180 k-points): 19 to 38 s each on 16 vCPUs (AMD EPYC), summing to 12 min.", "r²SCAN DFPT permittivity and Born charges with their ground state (6 atoms, 160 k-points, 640-point k-mesh for the density and further k-points of its own for the field's response): 38 s on 16 vCPUs (AMD EPYC).", "phonopy, phonon spectrum and thermal properties from given force constants (6 atoms): 3 s on 4 vCPUs (AMD EPYC).", "phonopy, phonon spectrum and thermal properties from given force constants (6 atoms): 8 s on 1 vCPU (Intel Xeon).", "phonopy, phonon density of states from given force constants (6 atoms): 3 s on 1 vCPU (Intel Xeon).", "phonopy, phonon dispersion from given force constants (6 atoms): 1 s on 1 vCPU (Intel Xeon).", "Together these used 3.9 vCPU-hours."]}}